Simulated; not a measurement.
{"formula": "Sr2Ca3P4", "space_group": "P2_1/c", "property": "relaxed structure and formation energy", "method": {"name": "r²SCAN", "program": "dft", "known_error": "On compounds other than oxides and halides in our tests, it missed measured formation enthalpies by 0.06 eV per atom and volumes by 1.6% on average. Its competing phases and elements may have used any of our builds. Put on one zero, their energies agreed within 0.13 meV per atom in nine of ten, but about one magnetic run in fifty ended in another state."}, "notes": ["A learned potential took the relaxation's first steps, and DFT finished it. No distortion of lower symmetry was looked for, except any that an order of spins or orbitals brings, so the crystal may be unstable against one.", "The hull is built from a list of measured and predicted phases of these elements, in the same method. Most of those were relaxed by a learned potential and then loosely by DFT, which in a few left the potential's cell as it was.", "A label such as Ca1 counts that element's sites, in the structure's order.", "The formation energy is relative to fcc Sr (ferromagnetic in r²SCAN, unlike the real metal; the moments lower that metal by about 8 meV per Sr atom), fcc Ca and black P (measured enthalpies usually start from red P or else from white P, which lies higher).", "Our list of phases has no other structure of this formula, so none was compared.", "The gap in r²SCAN is typically 20 to 30% too narrow, by our tests."], "structure": {"cell": {"a": 8.281, "b": 7.725, "c": 7.675, "beta": 113.98}, "sites": [["Sr", "4e", 0.3084, 0.1805, 0.4505], ["Ca", "2a", 0, 0, 0], ["Ca", "4e", 0.2844, 0.6518, 0.2859], ["P", "4e", 0.0054, 0.106, 0.6074], ["P", "4e", 0.3939, 0.5364, 0.6762]], "relaxed_in": "r²SCAN", "before_relaxation": {"source": "a guess, made by putting other elements into another crystal's structure, and relaxing or resizing it with learned potentials", "space_group": "P2_1/c", "cell": {"a": 8.271, "b": 7.731, "c": 7.679, "beta": 113.74}, "sites": [["Sr", "4e", 0.3113, 0.1834, 0.4486], ["Ca", "2a", 0, 0, 0], ["Ca", "4e", 0.2802, 0.6538, 0.2851], ["P", "4e", 0.0056, 0.1072, 0.608], ["P", "4e", 0.3944, 0.5367, 0.6762]]}}, "values": {"formation_energy_eV_per_atom": -1.321, "energy_above_hull_meV_per_atom": 0, "cohesive_energy_eV_per_atom": 3.92, "band_gap_eV": 1.11, "gap_is_direct": false, "least_direct_gap_eV": 1.21, "density_g_per_cm3": 3.1, "volume_Å3_per_atom": 24.92, "magnetic_order": "none", "dimensions_of_bonding": 3, "is_polar": false, "nearest_neighbours_Å": {"P–P": 2.3, "Ca–P": 2.82, "Sr–P": 2.99}, "neighbours": {"Sr": "7 P (6 at 2.99 to 3.30 and 1 at 3.71 Å) and 4 Ca at 3.41 to 3.70 Å [distorted SrP₇ pentagonal bipyramid]", "Ca1": "6 P (2 at 2.99, 2 at 3.14 and 2 at 3.15 Å) [CaP₆ octahedron, angles 86 to 94°]", "Ca2": "6 P (5 at 2.82 to 3.02 and 1 at 3.40 Å) and 1 Sr at 3.41 Å", "P1": "1 P at 2.30 Å, 5 Ca at 2.93 to 3.40 Å and 3 Sr (2 at 3.25 and 1 at 3.30 Å)", "P2": "4 Ca at 2.82 to 2.99 Å and 4 Sr (3 at 2.99 to 3.17 and 1 at 3.71 Å)"}, "shortest_distances_of_other_pairs_Å": {"Ca–Ca": 3.57, "Sr–Sr": 3.98}, "lowest_mixture_of_other_formulas": [{"formula": "SrCa2P2", "space_group": "P-3m1", "share_of_atoms": 0.556, "formation_energy_eV_per_atom": -1.351, "structure_is_from": "Alexandria"}, {"formula": "SrCaP2", "space_group": "P-62m", "share_of_atoms": 0.444, "formation_energy_eV_per_atom": -1.271, "structure_is_from": "OQMD"}], "energy_above_that_mixture_meV_per_atom": -6}, "notes_on_the_results": {"notes": ["Through its 7 P, Sr shares faces with 2 Sr and 6 Ca, edges with 3 Sr and 2 Ca, and corners with 6 Sr and 9 Ca. Through its 6 P, Ca1 shares faces with 4 Sr and 4 Ca, and corners with 8 Sr and 10 Ca (Ca–P–Ca 120 to 141°). Through its 6 P, Ca2 shares faces with 4 Sr and 2 Ca, edges with 2 Sr and 4 Ca, and corners with 5 Sr and 7 Ca (Ca–P–Ca 132 to 141°).", "The relaxed crystal is itself among the listed phases, one built by analogy with a form of Sr₂Ca₃Pt₄.", "No moments survive from a start with parallel spins.", "The band gap is indirect, from a point near k = (0.02, 0, −0.38) to the zone-boundary point k = (0, 0.5, 0). The least direct gap lies at a point near k = (0.01, 0.07, −0.41). Here k is in the reciprocal axes of the conventional cell."]}, "run_times": {"relaxation_and_ground_state": ["The learned potential PET-MAD, first guess at the structure, which DFT may not use (18 atoms): 11 s on 4 vCPUs (AMD EPYC).", "r²SCAN single point (18 atoms, 3×3×3 k-mesh, spin-polarised): 19 s on 4 vCPUs (AMD EPYC).", "r²SCAN single point (18 atoms, 90 k-points): 11 s on 16 vCPUs (AMD EPYC).", "r²SCAN relaxation (18 atoms, 3×3×3 k-mesh, 5 steps): 7 s on 16 vCPUs (AMD EPYC).", "r²SCAN single point with band energies, 3 runs (18 atoms, 3×3×3 k-mesh): from 14 s to 17 s (both of those: bands at 75 k-points) on 16 vCPUs (AMD EPYC), summing to 45 s.", "r²SCAN single point with band energies, 3 runs (18 atoms, 3×3×3 k-mesh, bands at 15 k-points): 14 to 25 s each on 4 vCPUs (AMD EPYC), summing to 55 s.", "Together these used 22 vCPU-minutes."]}}